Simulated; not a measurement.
{"formula": "SrSn4Te5", "space_group": "Immm", "property": "lattice thermal conductivity", "of": {"temperature_K": 300}, "method": {"name": "harmonic phonons by finite displacements in r²SCAN+rVV10", "program": "Our DFT code for the forces and phonopy 4.13 for the interpolation, with our own scripts for the force constants and sums", "known_error": "In our tests of r²SCAN, 11 of 136 crystals with a measured structure had an imaginary mode, and in 7 crystals whose lowest mode was at 20i to 73i cm⁻¹, VASP's lay within 9 cm⁻¹ of it."}, "notes": ["The values leave out spin–orbit coupling.", "The remaining notes are on the crystal's structure and ground state.", "The ground state's two gaps alone don't show whether spin–orbit coupling has inverted the bands.", "Without spin–orbit coupling, a narrow gap in r²SCAN+rVV10 of a compound of Sb, Te, Hg or Tl can be too wide as well as too narrow.", "With spin–orbit coupling a gap in r²SCAN+rVV10 is usually too narrow, unless the bands are inverted, so it needn't be nearer the real one than the gap without."], "caution": "Some of these results are doubtful; see the notes after them.", "values": {"conductivity_W_per_m_K": null}, "structure": {"cell": {"a": 4.526, "b": 6.401, "c": 22.737}, "sites": [["Sr", "2a", 0, 0, 0], ["Sn", "4i", 0, 0, 0.2024], ["Sn", "4i", 0, 0, 0.3989], ["Te", "2d", 0.5, 0, 0.5], ["Te", "4j", 0.5, 0, 0.1054], ["Te", "4j", 0.5, 0, 0.3013]], "relaxed_in": "r²SCAN+rVV10", "starting_structure": "a calculated one from the Alexandria database"}, "ground_state": {"method": "r²SCAN+rVV10", "program": "our DFT code", "energy_above_hull_meV_per_atom": 28, "magnetic_order": "none"}, "notes_on_the_results": {"notes": ["No conductivity was calculated, since the Boltzmann equation needs every phonon to be real.", "There are imaginary modes at 2 of the 5 wavevectors that were calculated. The lowest calculated mode is 32i cm⁻¹ at Γ. It has 54% of its kinetic energy on Sn and 46% on Te, and moves the atoms mostly along b. Sn moves furthest. So the crystal would distort at 0 K, unless zero-point motion prevents it. Heat can make such a structure stable, which harmonic phonons can't show."]}, "run_times": {"this_property": ["Our DFT code, r²SCAN+rVV10 single point (10 atoms, 200 k-points): 31 s on 4 vCPUs (AMD EPYC).", "Our DFT code, r²SCAN+rVV10 single point, 48 runs: from 14 s (10 atoms, 200 k-points) to 78 s (20 atoms, 100 k-points) on 16 vCPUs (AMD EPYC), summing to 41 min.", "Our DFT code, r²SCAN DFPT permittivity and Born charges with their ground state (10 atoms, 120 k-points, 540-point k-mesh for the density and further k-points of its own for the field's response): 3.3 min on 16 vCPUs (AMD EPYC).", "phonopy, phonon spectrum and thermal properties from given force constants (10 atoms): 3 s on 4 vCPUs (AMD EPYC).", "phonopy, phonon density of states from given force constants (10 atoms): 2 s on 4 vCPUs (AMD EPYC).", "Together these used 12 vCPU-hours."]}}